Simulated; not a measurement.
{"material": "amorphous TiO₂ on monolayer MoS₂", "family": "amorphous insulators on monolayer channels", "design": {"channel": "MoS2", "host": "Ti", "guest": null, "share": 0.2, "nitrogen": 0}, "what": "one periodic stack of amorphous TiO₂ and monolayer MoS₂, with two interfaces", "formula": "Mo12Ti38H8O80S24", "method": "A stack is periodic, with one perfect trigonal prismatic sheet of 12 formula units between the two faces of a film of the insulator. The film was melted and quenched alone by the learned potential PET-MAD, with every mass set to 25 u, and four hydrogens on each face, which extra anions balance (two H₂O in an oxide). Restraints kept it within 21 Å, the anions apart, and each hydrogen on an anion near its face. That potential, with D3's dispersion, laid the sheet on the film and set the stack's height. Then r²SCAN+rVV10 relaxed its atoms for up to about eight steps at Γ, and r²SCAN at one other k-point lined up the sheet and the film's middle by the potentials at their atoms. The insulator's edges are medians over 6 cells of the glass alone, which PET-MAD quenched and r²SCAN relaxed. They are from PBE0 with 1/ε∞ of exact exchange, in one snapshot of PET-MAD's zero-point and 300 K vibrations. The sheet is cut from the 2H crystal, as r²SCAN+rVV10 relaxes that. Its edges are the free sheet's in HSE06, each moved as spin–orbit coupling moves r²SCAN's. The code is our DFT code, but for the crystal, the spin–orbit shifts and the glass's ε∞, which are VASP's.", "check_against_measurements": {"summary": "This method failed its check, against 20 barriers for holes by photoemission on MoS₂ and WS₂ of one or more layers. A change of insulator was 1.31 eV off (root mean square), where 0.5 was allowed and predicting no change gives 1.28. The values were 1.0 eV off, and the worst, one each of TiO₂ and ZnO, 2.5 eV. Three changes of channel on silica were 0.95 eV off, against 0.57. Six conduction edges by internal photoemission were from 0.4 eV too low to 1.4 eV too high. These figures are from before hydrogen was tethered to the anions in the melt. The channel's gap, which the barrier for electrons subtracts, is unchecked, as are the density, the permittivity and the bonds.", "properties": {}}, "caveats": ["The barriers rest on the dipoles of the film's faces, which the potential and the assumed amount of hydrogen set, and the standard errors leave that out. The potential feels no long-range field, and nothing keeps a film unpolarised. So a stack's barriers are for the film's middle, between faces whose own can differ by 2 eV. An insulator that is grown on a sheet may meet it quite differently, and its screening of the sheet's gap isn't included.", "A stack has a gap if r²SCAN gives it over 0.3 eV at its one k-point. The others are averaged in, and the mean is unsound if they are the majority.", "By our own rule, a cell is partly crystallised if its cations' strongest Bragg peak is over half a perfect crystal's. Glassy ones have 0.15 to 0.4 of it, and some lie between.", "The hybrid's gaps of these glasses can miss those of real films by about 2 eV either way. Silica's is 9.9 eV against a measured 8.9 (Afanas'ev and Stesmans, 2000).", "The quick quench leaves defects in some films, such as molecules of water, or silicon with under four anions."], "against_photoemission": "In this design's mean, the barrier for holes is within 0.1 eV of one group's measured value. In this design's estimate for four sheets, against channels of more than one layer, the barrier for holes is 2.46 eV above one group's measured value. Those two groups' measurements conflict by about 2.5 eV, once the calculated change with thickness is allowed for.", "this_stack": {"electron_barrier_ev": 0.734, "hole_barrier_ev": 1.838, "r2scan_gap_at_one_k_point_ev": 2.056}, "mean_of_all_stacks": {"electron_barrier_ev": 0.47, "hole_barrier_ev": 2.103, "percent_with_a_gap": 100.0}, "partly_crystallised": false, "strongest_bragg_peak_of_the_cations": 0.277, "closest_pair_across_without_hydrogen": {"atoms": "S–O", "angstrom": 3.03}, "hydrogens_on_no_anion": 0, "oxygens_with_two_or_more_hydrogens": 1, "quench_ps": 14.4, "structure_from_learned_potential": {"lattice_angstrom": [[11.0, 0.0, 0.0], [-5.5, 9.526, 0.0], [0.0, 0.0, 24.594]], "sites_fractional": [["Mo", 0.1534, 0.6599, 0.0651], ["S", 0.8213, 0.3243, 0.001], ["S", 0.8195, 0.3257, 0.1276], ["Mo", 0.3202, 0.9922, 0.0644], ["S", 0.9888, 0.6599, 0.0009], ["S", 0.9862, 0.659, 0.1275], ["Mo", 0.1534, 0.1585, 0.0644], ["S", 0.8216, 0.8267, 0.0006], ["S", 0.8204, 0.8254, 0.127], ["Mo", 0.3206, 0.4917, 0.0649], ["S", 0.9874, 0.1591, 0.0013], ["S", 0.9872, 0.1576, 0.1281], ["Mo", 0.4873, 0.8265, 0.0641], ["S", 0.151, 0.4905, 0.0038], ["S", 0.1536, 0.4921, 0.1281], ["Mo", 0.4871, 0.3248, 0.0636], ["S", 0.1541, 0.9926, 0.0011], ["S", 0.1536, 0.9923, 0.1275], ["Mo", 0.6546, 0.6591, 0.0634], ["S", 0.3194, 0.3253, 0.001], ["S", 0.3213, 0.3252, 0.1276], ["Mo", 0.8212, 0.9928, 0.0642], ["S", 0.4861, 0.6588, 0.0009], ["S", 0.4881, 0.6602, 0.127], ["Mo", 0.6541, 0.159, 0.0641], ["S", 0.3195, 0.8253, 0.0018], ["S", 0.3212, 0.8268, 0.1279], ["Mo", 0.8222, 0.4921, 0.0634], ["S", 0.4871, 0.1577, 0.0007], ["S", 0.4873, 0.1594, 0.1272], ["Mo", 0.9875, 0.8255, 0.0641], ["S", 0.6547, 0.492, 0.0002], ["S", 0.6555, 0.4916, 0.1258], ["Mo", 0.9852, 0.3229, 0.0653], ["S", 0.6546, 0.9931, 0.0008], ["S", 0.6545, 0.993, 0.1273], ["O", 0.4839, 0.0708, 0.4854], ["Ti", 0.1985, 0.123, 0.6207], ["O", 0.9739, 0.5113, 0.3945], ["Ti", 0.977, 0.9679, 0.4476], ["O", 0.4029, 0.5556, 0.3256], ["Ti", 0.8858, 0.4356, 0.7861], ["O", 0.2635, 0.7375, 0.672], ["O", 0.3803, 0.0757, 0.3749], ["O", 0.1714, 0.0476, 0.4483], ["O", 0.9412, 0.4961, 0.7173], ["Ti", 0.322, 0.0165, 0.4423], ["O", 0.7739, 0.5444, 0.4388], ["O", 0.4188, 0.2468, 0.4541], ["O", 0.6996, 0.3441, 0.4949], ["O", 0.1962, 0.6787, 0.561], ["O", 0.1817, 0.0902, 0.6934], ["Ti", 0.1987, 0.4695, 0.8083], ["Ti", 0.5175, 0.6509, 0.7611], ["Ti", 0.2447, 0.2551, 0.4805], ["O", 0.4991, 0.7478, 0.7031], ["O", 0.0013, 0.0729, 0.6], ["O", 0.9571, 0.8801, 0.5156], ["O", 0.5548, 0.0769, 0.8422], ["Ti", 0.608, 0.1603, 0.7753], ["O", 0.3922, 0.6513, 0.8074], ["O", 0.6061, 0.8526, 0.8767], ["Ti", 0.4394, 0.8865, 0.6984], ["Ti", 0.6032, 0.4165, 0.7367], ["Ti", 0.5104, 0.1874, 0.6568], ["Ti", 0.2312, 0.9947, 0.7396], ["Ti", 0.3985, 0.5424, 0.3977], ["Ti", 0.2088, 0.8257, 0.6124], ["O", 0.7967, 0.9633, 0.4628], ["O", 0.1873, 0.4907, 0.7352], ["Ti", 0.5122, 0.2447, 0.5224], ["O", 0.2564, 0.3595, 0.4204], ["Ti", 0.8354, 0.5528, 0.6472], ["O", 0.56, 0.5511, 0.2307], ["O", 0.3253, 0.8234, 0.8779], ["O", 0.3879, 0.9137, 0.7657], ["O", 0.0333, 0.4563, 0.8273], ["O", 0.8891, 0.2044, 0.6652], ["O", 0.551, 0.1579, 0.5852], ["O", 0.7641, 0.6006, 0.719], ["O", 0.9038, 0.0848, 0.8599], ["Ti", 0.0831, 0.4463, 0.415], ["Ti", 0.7613, 0.5424, 0.5231], ["Ti", 0.4866, 0.2716, 0.3749], ["Ti", 0.7953, 0.0648, 0.7138], ["O", 0.2428, 0.8249, 0.4537], ["O", 0.2094, 0.3033, 0.6205], ["O", 0.698, 0.0591, 0.5288], ["O", 0.8864, 0.8128, 0.4073], ["O", 0.9811, 0.0598, 0.3694], ["O", 0.4739, 0.4727, 0.7466], ["Ti", 0.7496, 0.8998, 0.831], ["O", 0.404, 0.2613, 0.639], ["O", 0.6076, 0.0754, 0.7013], ["O", 0.4896, 0.5914, 0.6144], ["Ti", 0.0165, 0.2537, 0.6127], ["O", 0.7191, 0.8436, 0.5688], ["O", 0.8868, 0.279, 0.4404], ["Ti", 0.0419, 0.2036, 0.3154], ["Ti", 0.8685, 0.1583, 0.494], ["Ti", 0.0123, 0.5135, 0.5584], ["O", 0.345, 0.9874, 0.6669], ["O", 0.9468, 0.6139, 0.5183], ["O", 0.6807, 0.365, 0.7933], ["Ti", 0.8902, 0.7363, 0.7766], ["Ti", 0.7963, 0.3916, 0.4244], ["Ti", 0.9139, 0.8728, 0.583], ["O", 0.6644, 0.3006, 0.3742], ["O", 0.2749, 0.6077, 0.42], ["O", 0.9287, 0.8933, 0.8233], ["O", 0.2045, 0.068, 0.8006], ["O", 0.5642, 0.4192, 0.5549], ["Ti", 0.6008, 0.7847, 0.6299], ["O", 0.3073, 0.1869, 0.5475], ["O", 0.3238, 0.9288, 0.5609], ["O", 0.6906, 0.7212, 0.7946], ["O", 0.2658, 0.5327, 0.8909], ["O", 0.0781, 0.3593, 0.3495], ["O", 0.8193, 0.4435, 0.5885], ["O", 0.4603, 0.3172, 0.3067], ["O", 0.8103, 0.6743, 0.6023], ["O", 0.6634, 0.3707, 0.6724], ["Ti", 0.2672, 0.6972, 0.4886], ["O", 0.4666, 0.7958, 0.5077], ["O", 0.8008, 0.2339, 0.7726], ["O", 0.6885, 0.664, 0.4959], ["O", 0.8934, 0.1514, 0.2701], ["O", 0.9012, 0.6081, 0.8141], ["O", 0.7555, 0.9086, 0.6741], ["Ti", 0.478, 0.8884, 0.8359], ["O", 0.6611, 0.9483, 0.7801], ["O", 0.3223, 0.4216, 0.5225], ["Ti", 0.5378, 0.5136, 0.3031], ["O", 0.0917, 0.4539, 0.6232], ["O", 0.101, 0.5034, 0.4918], ["Ti", 0.7108, 0.6532, 0.4053], ["O", 0.4759, 0.2016, 0.7378], ["O", 0.0437, 0.1638, 0.4848], ["Ti", 0.6456, 0.8047, 0.4933], ["O", 0.5156, 0.8875, 0.6171], ["O", 0.9424, 0.2888, 0.5516], ["O", 0.5695, 0.7106, 0.4214], ["O", 0.0643, 0.8292, 0.7408], ["O", 0.9513, 0.0851, 0.7496], ["O", 0.1803, 0.2096, 0.2755], ["O", 0.1647, 0.2952, 0.8187], ["O", 0.7094, 0.6413, 0.3302], ["O", 0.0964, 0.9111, 0.6103], ["Ti", 0.4004, 0.4152, 0.5863], ["Ti", 0.516, 0.9824, 0.5486], ["O", 0.5239, 0.4661, 0.3919], ["Ti", 0.056, 0.1009, 0.8074], ["O", 0.0268, 0.6451, 0.6332], ["Ti", 0.1169, 0.5566, 0.6832], ["H", 0.279, 0.2411, 0.2825], ["H", 0.648, 0.6132, 0.2134], ["H", 0.8204, 0.1725, 0.2781], ["H", 0.9227, 0.9683, 0.3531], ["H", 0.3644, 0.5896, 0.8994], ["H", 0.2556, 0.7266, 0.8841], ["H", 0.8908, 0.1654, 0.8594], ["H", 0.215, 0.4876, 0.9242]]}, "structure_after_r2scan": {"lattice_angstrom": [[11.0, 0.0, 0.0], [-5.5, 9.526, 0.0], [0.0, 0.0, 24.594]], "sites_fractional": [["Mo", 0.099, 0.5879, 0.0669], ["S", 0.7657, 0.2536, 0.0028], ["S", 0.7653, 0.2543, 0.1301], ["Mo", 0.2659, 0.9213, 0.0663], ["S", 0.9333, 0.5879, 0.0027], ["S", 0.9321, 0.5879, 0.1299], ["Mo", 0.0992, 0.0879, 0.0663], ["S", 0.7665, 0.755, 0.0026], ["S", 0.7668, 0.755, 0.129], ["Mo", 0.2662, 0.4208, 0.0664], ["S", 0.9322, 0.0876, 0.0029], ["S", 0.9325, 0.0871, 0.1301], ["Mo", 0.4325, 0.7547, 0.0663], ["S", 0.0976, 0.4197, 0.0041], ["S", 0.0992, 0.4204, 0.1302], ["Mo", 0.4327, 0.2543, 0.0659], ["S", 0.0997, 0.9217, 0.0025], ["S", 0.0995, 0.9214, 0.1297], ["Mo", 0.5996, 0.5873, 0.066], ["S", 0.2657, 0.2545, 0.0026], ["S", 0.2665, 0.2545, 0.1298], ["Mo", 0.7658, 0.9216, 0.0662], ["S", 0.4336, 0.5881, 0.003], ["S", 0.4326, 0.5878, 0.1294], ["Mo", 0.5988, 0.0877, 0.0664], ["S", 0.265, 0.7538, 0.0034], ["S", 0.2662, 0.7549, 0.1301], ["Mo", 0.7662, 0.421, 0.0661], ["S", 0.4325, 0.0874, 0.0026], ["S", 0.4323, 0.0881, 0.1298], ["Mo", 0.9334, 0.7547, 0.066], ["S", 0.5998, 0.4209, 0.0024], ["S", 0.5993, 0.4203, 0.1293], ["Mo", 0.9315, 0.253, 0.0668], ["S", 0.5989, 0.9216, 0.0029], ["S", 0.5991, 0.9211, 0.13], ["O", 0.5011, 0.0906, 0.4853], ["Ti", 0.2157, 0.1423, 0.6182], ["O", 0.993, 0.5362, 0.3942], ["Ti", 0.9956, 0.9913, 0.4455], ["O", 0.4239, 0.5785, 0.3249], ["Ti", 0.8986, 0.4567, 0.7842], ["O", 0.2778, 0.7568, 0.6717], ["O", 0.4024, 0.0977, 0.3747], ["O", 0.1895, 0.0683, 0.4468], ["O", 0.9532, 0.5188, 0.7145], ["Ti", 0.34, 0.0366, 0.4414], ["O", 0.794, 0.5687, 0.4387], ["O", 0.4373, 0.2682, 0.4535], ["O", 0.7164, 0.3654, 0.4945], ["O", 0.2147, 0.6961, 0.561], ["O", 0.1945, 0.1109, 0.6913], ["Ti", 0.2061, 0.4879, 0.8103], ["Ti", 0.5222, 0.6607, 0.7615], ["Ti", 0.2642, 0.277, 0.479], ["O", 0.5122, 0.7665, 0.7048], ["O", 0.0159, 0.0914, 0.5981], ["O", 0.9726, 0.9011, 0.5137], ["O", 0.5701, 0.1038, 0.8421], ["Ti", 0.6228, 0.1796, 0.7741], ["O", 0.3989, 0.6554, 0.8103], ["O", 0.618, 0.8725, 0.8746], ["Ti", 0.455, 0.9045, 0.6982], ["Ti", 0.6175, 0.4355, 0.7353], ["Ti", 0.5253, 0.2041, 0.6562], ["Ti", 0.2427, 0.0164, 0.7375], ["Ti", 0.4193, 0.5644, 0.3968], ["Ti", 0.2245, 0.8433, 0.6114], ["O", 0.8144, 0.9864, 0.4619], ["O", 0.1969, 0.5096, 0.7364], ["Ti", 0.529, 0.2635, 0.5216], ["O", 0.2779, 0.3792, 0.4188], ["Ti", 0.8514, 0.5701, 0.6463], ["O", 0.5844, 0.5766, 0.2306], ["O", 0.3391, 0.8468, 0.8787], ["O", 0.407, 0.9305, 0.7662], ["O", 0.0382, 0.4727, 0.8283], ["O", 0.9014, 0.223, 0.6627], ["O", 0.566, 0.1761, 0.5849], ["O", 0.7743, 0.6194, 0.717], ["O", 0.9177, 0.1006, 0.8607], ["Ti", 0.1013, 0.4704, 0.414], ["Ti", 0.7766, 0.5641, 0.5229], ["Ti", 0.5065, 0.294, 0.3746], ["Ti", 0.8111, 0.0887, 0.7134], ["O", 0.261, 0.845, 0.4528], ["O", 0.2253, 0.3215, 0.6179], ["O", 0.7162, 0.0814, 0.5289], ["O", 0.9043, 0.8355, 0.4064], ["O", 0.9987, 0.0852, 0.3688], ["O", 0.4834, 0.4856, 0.7446], ["Ti", 0.7617, 0.92, 0.829], ["O", 0.4189, 0.2797, 0.638], ["O", 0.6209, 0.0949, 0.6994], ["O", 0.5088, 0.6098, 0.6159], ["Ti", 0.0328, 0.2728, 0.6114], ["O", 0.7347, 0.8631, 0.5687], ["O", 0.9058, 0.3021, 0.4398], ["Ti", 0.064, 0.2295, 0.3143], ["Ti", 0.8867, 0.1793, 0.4927], ["Ti", 0.0294, 0.533, 0.5582], ["O", 0.3593, 0.0065, 0.6666], ["O", 0.9629, 0.6311, 0.5178], ["O", 0.695, 0.3841, 0.792], ["Ti", 0.9014, 0.7568, 0.7736], ["Ti", 0.8154, 0.4161, 0.4249], ["Ti", 0.9302, 0.8924, 0.5812], ["O", 0.6846, 0.3249, 0.3745], ["O", 0.2947, 0.6279, 0.42], ["O", 0.9391, 0.9119, 0.8205], ["O", 0.2163, 0.0877, 0.799], ["O", 0.5822, 0.4386, 0.5552], ["Ti", 0.6188, 0.8049, 0.6305], ["O", 0.3252, 0.2049, 0.5461], ["O", 0.3411, 0.9463, 0.5598], ["O", 0.6988, 0.7414, 0.7921], ["O", 0.2515, 0.5477, 0.8951], ["O", 0.0997, 0.3849, 0.3485], ["O", 0.8367, 0.4589, 0.5891], ["O", 0.483, 0.3404, 0.3061], ["O", 0.8276, 0.6915, 0.5999], ["O", 0.677, 0.3879, 0.6716], ["Ti", 0.2854, 0.7177, 0.488], ["O", 0.4855, 0.8162, 0.5071], ["O", 0.8166, 0.257, 0.768], ["O", 0.703, 0.6825, 0.4959], ["O", 0.9205, 0.1744, 0.2665], ["O", 0.9115, 0.629, 0.8115], ["O", 0.77, 0.9282, 0.675], ["Ti", 0.4927, 0.9154, 0.8373], ["O", 0.6792, 0.9794, 0.7801], ["O", 0.343, 0.4426, 0.5215], ["Ti", 0.559, 0.5363, 0.302], ["O", 0.1087, 0.4722, 0.6238], ["O", 0.1199, 0.5259, 0.4909], ["Ti", 0.7292, 0.6752, 0.4041], ["O", 0.4892, 0.2184, 0.7371], ["O", 0.0623, 0.1856, 0.4837], ["Ti", 0.664, 0.8265, 0.4926], ["O", 0.5309, 0.9048, 0.6172], ["O", 0.9621, 0.311, 0.5503], ["O", 0.5901, 0.7338, 0.4203], ["O", 0.0762, 0.8494, 0.7381], ["O", 0.9678, 0.11, 0.7492], ["O", 0.2052, 0.2342, 0.277], ["O", 0.1761, 0.3152, 0.8208], ["O", 0.73, 0.6645, 0.3294], ["O", 0.1136, 0.9312, 0.6081], ["Ti", 0.419, 0.435, 0.5862], ["Ti", 0.5339, 0.0015, 0.5484], ["O", 0.5446, 0.4884, 0.3923], ["Ti", 0.0686, 0.1211, 0.8077], ["O", 0.0434, 0.6648, 0.6308], ["Ti", 0.131, 0.5752, 0.6831], ["H", 0.3044, 0.2656, 0.283], ["H", 0.6637, 0.6549, 0.2134], ["H", 0.8504, 0.2023, 0.2677], ["H", 0.9371, 0.996, 0.3513], ["H", 0.3462, 0.5812, 0.9084], ["H", 0.2769, 0.7526, 0.8917], ["H", 0.9079, 0.1825, 0.8655], ["H", 0.1862, 0.4882, 0.9231]]}, "definitions": "The barrier for holes is the channel's valence edge less the insulator's, and that for electrons is the insulator's conduction edge less the channel's. By our own rule, the glass's valence edge passes over one filled level for every 20 anions, which in oxides usually puts it 0.2 to 0.7 eV under the highest, and with nitrogen can put it further. Its conduction edge passes over up to as many empty levels that are spread over fewer than ten atoms.", "run_times": ["r²SCAN and HSE06 on the channel in our DFT code, 2 runs (3 to 12 atoms): 8 to 30 s each on 16 vCPUs (AMD EPYC, Intel Xeon).", "melt, quench and vibrations of the glass with PET-MAD, 6 runs (105 atoms): 1,273 to 3,228 s each on 4 vCPUs (AMD EPYC, Intel Xeon).", "r²SCAN relaxation of the glass in our DFT code, 6 runs (105 atoms): 143 to 1,404 s each on 16 vCPUs (AMD EPYC, Intel Xeon).", "levels of the glass in our DFT code, once with HSE06 and twice with dielectric-dependent PBE0, 6 runs (105 atoms): 282 to 732 s each on 16 vCPUs (AMD EPYC).", "melt and quench of the film with PET-MAD, 16 runs (126 atoms): 887 to 2,590 s each on 4 vCPUs (AMD EPYC, Intel Xeon).", "relaxation of the sheet on the film with PET-MAD and D3, 16 runs (162 atoms): 304 to 731 s each on 4 vCPUs (AMD EPYC, Intel Xeon).", "r²SCAN+rVV10 relaxation of the stack in our DFT code, 16 runs (162 atoms): 61 to 125 s each on 16 vCPUs (AMD EPYC, Intel Xeon)."]}